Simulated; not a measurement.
{"formula": "ScAlCO", "space_group": "P6_3mc", "property": "Seebeck coefficient against doping and temperature", "of": {"carriers": "holes"}, "method": {"name": "Boltzmann equation at a constant relaxation time, on HSE06's bands with spin–orbit coupling, as our own script fitted them to its levels and r²SCAN's", "program": "The DFT code and BoltzTraP2 26.3.1", "known_error": "In our only tests with gaps over 1 eV in r²SCAN, on three oxides and TiCoSb, whose gaps reach 2.2 eV, it fell short of all 14 measured coefficients, typically by a third. Our checks add no k-points between the lines that a note describes, so a value can occasionally be off by several times what they show, above all where many bands cross near an edge, as in a supercell."}, "notes": ["Each mass is that of one parabolic band with as many holes and the same conductivity or Seebeck coefficient.", "The values without an axis are for grains of all orientations side by side.", "While one sign of carrier conducts, the coefficient depends on how the relaxation time changes with energy, and not on its length. The second set of values has scattering in proportion to the density of states, which in doped crystals missed measurements by more, nearly always falling short, and sometimes had the wrong sign.", "The highest power factor is sought among the dopings of 10¹⁷ to 10²¹ per cm³ that give the coefficient the carriers' own sign, and leave the Fermi level within 0.5 eV of the gap.", "Doping only moves the Fermi level in the static crystal's bands, which is crude at 10²¹ per cm³. Phonon drag and polarons are left out, and whether the crystal can be so doped or so heated isn't calculated.", "The remaining notes are on the crystal's structure and ground state.", "The gap in r²SCAN is typically 20 to 30% too narrow, by our tests."], "structure": {"cell": {"a": 3.245, "c": 10.177}, "sites": [["Sc", "2b", "1/3", "2/3", 0], ["Al", "2a", 0, 0, 0.2167], ["C", "2b", "1/3", "2/3", 0.6381], ["O", "2a", 0, 0, 0.3932]], "relaxed_in": "r²SCAN", "starting_structure": "a calculated one from the Materials Project"}, "values": {"net_doping_per_cm3": [1e+18, 1e+19, 1e+20, 1e+21], "seebeck_coefficient_microvolt_per_K": {"300 K": [569, 372, 184, 62], "600 K": [664, 466, 272, 108], "900 K": [717, 519, 323, 141]}, "seebeck_coefficient_with_scattering_by_density_of_states_microvolt_per_K": {"300 K": [514, 319, 139, 43], "600 K": [608, 411, 220, 82], "900 K": [667, 469, 275, 113]}, "seebeck_coefficient_by_axis_microvolt_per_K": {"a": {"300 K": [571, 373, 186, 64], "600 K": [666, 468, 274, 110], "900 K": [720, 522, 325, 143]}, "c": {"300 K": [549, 352, 162, 26], "600 K": [624, 426, 230, 60], "900 K": [666, 468, 271, 90]}}, "conductivity_over_relaxation_time_1e18_per_ohm_m_s": {"300 K": [0.032, 0.32, 3.2, 30], "600 K": [0.031, 0.31, 3.1, 30], "900 K": [0.03, 0.3, 3.0, 29]}, "conductivity_over_relaxation_time_by_axis_1e18_per_ohm_m_s": {"a": {"300 K": [0.043, 0.44, 4.4, 43], "600 K": [0.043, 0.43, 4.3, 43], "900 K": [0.043, 0.43, 4.3, 42]}, "c": {"300 K": [0.0076, 0.076, 0.72, 3.9], "600 K": [0.0059, 0.059, 0.56, 3.5], "900 K": [0.0047, 0.046, 0.45, 3.1]}}, "fermi_level_below_the_valence_band_top_eV": {"300 K": [-0.1, -0.04, 0.03, 0.19], "600 K": [-0.26, -0.14, -0.01, 0.18], "900 K": [-0.45, -0.27, -0.08, 0.16]}, "conductivity_mass_in_electron_masses": {"300 K": [0.89, 0.89, 0.89, 0.95], "600 K": [0.91, 0.91, 0.91, 0.95], "900 K": [0.93, 0.93, 0.94, 0.96]}, "seebeck_mass_in_electron_masses": {"300 K": [1.8, 1.8, 1.8, 2.1], "600 K": [1.9, 1.9, 1.9, 2.0], "900 K": [1.9, 1.9, 1.9, 1.9]}, "highest_power_factor_over_relaxation_time_1e10_W_per_m_K2_s": {"300 K": null, "600 K": 35, "900 K": 58}, "doping_at_that_power_factor_per_cm3": {"300 K": null, "600 K": 7e+20, "900 K": 9e+20}, "seebeck_coefficient_at_that_power_factor_microvolt_per_K": {"300 K": null, "600 K": 126, "900 K": 149}, "gap_of_these_bands_eV": 2.17}, "ground_state": {"method": "r²SCAN", "program": "dft", "energy_above_hull_meV_per_atom": 0, "magnetic_order": "none"}, "notes_on_the_results": {"notes": ["The bands are r²SCAN's, corrected by a fit to HSE06's own levels at 62 k-points. Near the edges the fit misses a point that is left out of it by about 1 meV, on average.", "The bands have a gap of 2.17 eV, against a gap of 1.50 eV in r²SCAN with spin–orbit coupling.", "Within 0.3 eV of their top, the valence bands have maxima at Γ (one valley, shared by 2 bands) and at A (one valley, shared by 2 bands, 0.10 eV lower). Valleys with a barrier of under 15 meV between them count as one. Where two bands cross, the interpolation can make the crossing look like a valley.", "The sums count the calculated bands' states within 1.2 eV of the band edges, with BoltzTraP2's limit on the Fermi function's argument (fd._FD_XMAX) set to 60. For the second set, our script finds the mean squared velocity at each energy in bins of 0.005 meV, on up to eight randomly shifted k-meshes.", "BoltzTraP2 interpolated the bands from 279 k-points that symmetry leaves distinct, and misses further points near the edges by about 2 meV. The crystal's lattice planes lie up to 10.2 Å apart, so each k-point near a band edge was put on a line of 16 across the zone, at right angles to those planes. As a check, the sums were repeated with lines of half as many, and with a Fourier series that is smoother from one line to the next, each time with other random shifts. That changes the given tables of Seebeck coefficients and conductivities by 5% or less, with a coefficient's size taken as at least 86 μV/K and at most 500. Any that it changes by over 5%, or doesn't give, is null, as is an axis's coefficient wherever its conductivity is. So is any mass or power factor that rests on one, or itself changes by over 10%, or whose best doping isn't settled."]}, "run_times": {"this_property": ["r²SCAN+SOC single point with band energies, 4 runs (8 atoms, 147 k-points): from 10 s (bands at 57 k-points) to 28 s (bands at 117 k-points) on 16 vCPUs, summing to 61 s.", "r²SCAN+SOC single point with band energies, 2 runs (8 atoms, 147 k-points): 12 s (bands at 5 k-points) and 14 s (bands at 14 k-points) on 4 vCPUs (AMD EPYC).", "Gaussian-process model of a hybrid's correction to the bands, 3 runs: 1 to 2 s each on 4 vCPUs (AMD EPYC), summing to 4 s.", "HSE06+SOC single point with band energies, 2 runs (8 atoms, 72 k-points, light settings): 71 s (bands at 28 k-points) and 89 s (bands at 20 k-points) on 16 vCPUs (AMD EPYC).", "BoltzTraP2, band interpolation and Boltzmann transport, 3 runs (8 atoms, 12 bands): from 15 s (203 irreducible k-points) to 17 s (279 irreducible k-points) on 4 vCPUs (AMD EPYC), summing to 48 s.", "BoltzTraP2, band interpolation and search for valleys (8 atoms, 12 bands, 168 irreducible k-points): 5 s on 4 vCPUs (AMD EPYC).", "Together these used 64 vCPU-minutes."]}}